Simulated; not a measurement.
{"material": "amorphous Nd₁O₁.₀₉N₀.₂₇ on GaN", "family": "amorphous insulators on GaN and silicon carbide", "design": {"channel": "GaN", "host": "Nd", "guest": null, "share": 0.4, "nitrogen": 0.2}, "what": "one cell of amorphous Nd₁O₁.₀₉N₀.₂₇", "formula": "Nd41N11O45", "method": "Quenched from the melt with the learned potential PET-MAD, which also gave the vibrations, and relaxed with its cell in r²SCAN (our DFT code). The gap with vibrations is from one snapshot, so its difference from the gap at rest is noisy. A gap is at Γ. It passes over one filled level for every 20 anions, and up to as many empty ones that are spread over fewer than ten atoms. The optical permittivity is from r²SCAN in VASP.", "check_against_measurements": {"summary": "Barriers for holes were compared with 18 photoemission values from three groups, mostly of simple oxides on GaN. A change of insulator within one group's values was 0.63 eV off, against 1.03 eV for predicting no change, but among the metal oxides alone it was hardly better than predicting no change. Barriers for electrons failed the same check (1.6 eV off, no better than no change), and oxynitrides, the interface's own dipole and the other properties are unchecked.", "properties": {"barrier for holes": {"bar": "missed, with an error in a change of 0.63 eV, where 0.5 was allowed and predicting no change gives 1.03", "least_change_taken_as_resolved": "0.65 eV"}}, "failed": {"barrier for electrons": "an error in a change of 1.63 eV, against a bar of 0.50 and 1.60 for predicting no change"}}, "known_limit": "Against 12 measured cases on GaN and SiC, ten of this method's conduction edges were within about 0.8 eV, as often high as low. MgO's was about 3 eV too low, and that of an oxide of Al and Ti 1.5 eV too high. So a change in the barrier for electrons between insulators was no better than predicting none. Where our DFT code holds a lanthanide's 4f shell in the core, it uses pslibrary's PAW files with an added f projector. That projector was set by agreement with VASP, so a repeat in VASP isn't wholly independent.", "caveats": ["The learned potential treated Nd as La. DFT has Nd with its 4f shell in the core, so the edges leave out any 4f levels.", "By our own rule, a cell is partly crystallised if its cations' strongest Bragg peak is over half a perfect crystal's. Glassy ones have 0.15 to 0.4 of it, and some lie between.", "The hybrid's gaps of these glasses can miss those of real films by about 2 eV either way. Silica's is 9.9 eV against a measured 8.9 (Afanas'ev and Stesmans, 2000), and MgO's barriers on GaN are 2.3 eV for holes and 0.1 for electrons, against a measured 1.2 and 2.8 (Supardan and colleagues, 2019)."], "quench_ps": 13.8, "partly_crystallised": false, "density_g_cm3": 6.391, "optical_permittivity_zz": 4.648, "gap_ev": {"r2scan": 2.345, "hse06": 3.082, "dielectric_dependent_pbe0": 3.547, "dielectric_dependent_pbe0_with_vibrations": 3.294}, "cations": {"Nd": {"anions_around": 5.659, "median_bond_angstrom": 2.401}}, "largest_force_left_ev_angstrom": 0.031, "structure_from_learned_potential": {"lattice_angstrom": [[12.33, 0.0, 0.0], [0.0, 12.33, 0.0], [0.0, 0.0, 12.33]], "sites_fractional": [["Nd", 0.7386, 0.9333, 0.2222], ["O", 0.1705, 0.9186, 0.4073], ["N", 0.384, 0.1226, 0.3388], ["Nd", 0.791, 0.6126, 0.2242], ["Nd", 0.2276, 0.3034, 0.6723], ["Nd", 0.9601, 0.9529, 0.9942], ["Nd", 0.0894, 0.6306, 0.2703], ["Nd", 0.2018, 0.1475, 0.9458], ["O", 0.6492, 0.2518, 0.0416], ["O", 0.5864, 0.1283, 0.5663], ["N", 0.1296, 0.7546, 0.6601], ["Nd", 0.2812, 0.4718, 0.4304], ["O", 0.706, 0.5195, 0.0871], ["Nd", 0.4491, 0.9037, 0.946], ["N", 0.3496, 0.9767, 0.6054], ["Nd", 0.1966, 0.6023, 0.7713], ["Nd", 0.7202, 0.4082, 0.9335], ["O", 0.8964, 0.5859, 0.3924], ["Nd", 0.4352, 0.5997, 0.9065], ["Nd", 0.2066, 0.7862, 0.024], ["O", 0.4337, 0.4435, 0.0288], ["O", 0.889, 0.3204, 0.2935], ["Nd", 0.783, 0.4205, 0.4353], ["O", 0.1017, 0.1583, 0.5749], ["Nd", 0.7084, 0.0742, 0.9424], ["Nd", 0.2719, 0.7879, 0.4912], ["O", 0.8613, 0.2856, 0.5454], ["O", 0.329, 0.2111, 0.8288], ["Nd", 0.0363, 0.2888, 0.4509], ["Nd", 0.9737, 0.3832, 0.7772], ["Nd", 0.2263, 0.902, 0.7469], ["O", 0.4102, 0.5722, 0.5279], ["Nd", 0.723, 0.2451, 0.674], ["O", 0.1419, 0.4462, 0.2622], ["Nd", 0.9943, 0.3642, 0.1443], ["Nd", 0.0572, 0.9877, 0.2782], ["O", 0.1674, 0.6313, 0.4373], ["Nd", 0.9458, 0.8013, 0.7625], ["O", 0.333, 0.4652, 0.757], ["N", 0.4385, 0.8072, 0.3933], ["Nd", 0.5478, 0.4551, 0.1948], ["O", 0.37, 0.8937, 0.1183], ["O", 0.3633, 0.1755, 0.0781], ["O", 0.9124, 0.4047, 0.9674], ["O", 0.5693, 0.2946, 0.7849], ["Nd", 0.977, 0.0974, 0.7035], ["Nd", 0.2606, 0.2536, 0.245], ["O", 0.8989, 0.9412, 0.6349], ["O", 0.8017, 0.7686, 0.1324], ["N", 0.0971, 0.4263, 0.6015], ["Nd", 0.0232, 0.5996, 0.5627], ["O", 0.0955, 0.2311, 0.803], ["Nd", 0.4921, 0.4435, 0.6647], ["O", 0.8019, 0.9096, 0.8998], ["Nd", 0.25, 0.4831, 0.0887], ["Nd", 0.4688, 0.2683, 0.9475], ["N", 0.6467, 0.3498, 0.3202], ["N", 0.5088, 0.7288, 0.0112], ["O", 0.961, 0.5534, 0.1522], ["O", 0.3957, 0.39, 0.2959], ["N", 0.1703, 0.5874, 0.9606], ["O", 0.0254, 0.7831, 0.9464], ["O", 0.276, 0.9745, 0.9143], ["O", 0.316, 0.7558, 0.847], ["O", 0.674, 0.8354, 0.4518], ["Nd", 0.4618, 0.05, 0.1817], ["O", 0.8139, 0.6709, 0.8661], ["Nd", 0.6971, 0.7634, 0.9786], ["Nd", 0.738, 0.2156, 0.2174], ["O", 0.0039, 0.5724, 0.7734], ["Nd", 0.508, 0.2459, 0.4165], ["N", 0.254, 0.6616, 0.1755], ["Nd", 0.5359, 0.9667, 0.4552], ["O", 0.2304, 0.2934, 0.4444], ["O", 0.1024, 0.9318, 0.1098], ["O", 0.8213, 0.1603, 0.8037], ["Nd", 0.7451, 0.5836, 0.7102], ["O", 0.1025, 0.1647, 0.3088], ["O", 0.6151, 0.9482, 0.0655], ["Nd", 0.5608, 0.6674, 0.4571], ["O", 0.5915, 0.6204, 0.28], ["O", 0.8654, 0.7025, 0.6192], ["N", 0.6254, 0.0767, 0.2976], ["Nd", 0.2482, 0.0835, 0.4732], ["O", 0.586, 0.5465, 0.8139], ["N", 0.7905, 0.4101, 0.7539], ["Nd", 0.456, 0.1213, 0.7028], ["O", 0.0536, 0.9818, 0.8254], ["O", 0.8349, 0.0599, 0.1139], ["Nd", 0.8526, 0.8405, 0.4915], ["O", 0.536, 0.0646, 0.8686], ["O", 0.8987, 0.9045, 0.323], ["Nd", 0.4296, 0.7399, 0.2037], ["O", 0.4105, 0.2873, 0.5894], ["O", 0.1577, 0.2978, 0.0763], ["Nd", 0.9699, 0.6019, 0.9644], ["O", 0.6512, 0.5092, 0.5512]]}, "structure_after_r2scan": {"lattice_angstrom": [[12.23, -0.238, 0.038], [-0.238, 12.016, 0.274], [0.038, 0.274, 12.013]], "sites_fractional": [["Nd", 0.7203, 0.9266, 0.226], ["O", 0.1656, 0.9119, 0.405], ["N", 0.3807, 0.1254, 0.3546], ["Nd", 0.7948, 0.6055, 0.222], ["Nd", 0.2316, 0.3099, 0.6657], ["Nd", 0.9416, 0.9113, 0.0183], ["Nd", 0.0987, 0.6464, 0.2334], ["Nd", 0.1938, 0.1517, 0.9451], ["O", 0.6531, 0.2673, 0.0495], ["O", 0.5926, 0.1448, 0.5726], ["N", 0.148, 0.7571, 0.6404], ["Nd", 0.2656, 0.4773, 0.4055], ["O", 0.7084, 0.5373, 0.0646], ["Nd", 0.4569, 0.9156, 0.9492], ["N", 0.3671, 0.9799, 0.6069], ["Nd", 0.2014, 0.6007, 0.7575], ["Nd", 0.7202, 0.415, 0.9168], ["O", 0.8793, 0.5578, 0.3966], ["Nd", 0.44, 0.6018, 0.897], ["Nd", 0.2126, 0.7825, 0.0087], ["O", 0.4369, 0.4383, 0.0207], ["O", 0.8973, 0.2993, 0.31], ["Nd", 0.7782, 0.4119, 0.4611], ["O", 0.1204, 0.149, 0.6038], ["Nd", 0.7152, 0.078, 0.9616], ["Nd", 0.2764, 0.7752, 0.4725], ["O", 0.8916, 0.2485, 0.5878], ["O", 0.3356, 0.2187, 0.827], ["Nd", 0.0373, 0.2715, 0.4582], ["Nd", 0.9649, 0.3883, 0.747], ["Nd", 0.2463, 0.8972, 0.7359], ["O", 0.3821, 0.6062, 0.4931], ["Nd", 0.7241, 0.2352, 0.684], ["O", 0.1394, 0.4351, 0.2525], ["Nd", 0.9938, 0.3595, 0.1504], ["Nd", 0.0435, 0.9635, 0.2864], ["O", 0.1546, 0.6403, 0.4094], ["Nd", 0.9737, 0.7864, 0.7411], ["O", 0.3454, 0.4831, 0.7457], ["N", 0.4498, 0.8384, 0.359], ["Nd", 0.5533, 0.4561, 0.1872], ["O", 0.3576, 0.8851, 0.1082], ["O", 0.3592, 0.16, 0.0927], ["O", 0.9062, 0.4077, 0.9457], ["O", 0.5813, 0.3106, 0.7976], ["Nd", 0.9808, 0.1132, 0.7403], ["Nd", 0.2623, 0.2427, 0.2474], ["O", 0.9216, 0.9523, 0.6631], ["O", 0.8057, 0.7721, 0.1291], ["N", 0.0959, 0.4308, 0.5818], ["Nd", 0.0182, 0.6042, 0.5369], ["O", 0.101, 0.261, 0.805], ["Nd", 0.5083, 0.4415, 0.6729], ["O", 0.7826, 0.9087, 0.9202], ["Nd", 0.2531, 0.4693, 0.0787], ["Nd", 0.4715, 0.254, 0.9612], ["N", 0.6524, 0.3594, 0.3215], ["N", 0.5156, 0.7363, 0.0001], ["O", 0.9573, 0.5485, 0.1434], ["O", 0.3952, 0.3905, 0.2874], ["N", 0.1683, 0.5797, 0.9523], ["O", 0.0385, 0.7853, 0.921], ["O", 0.2731, 0.9686, 0.9067], ["O", 0.3229, 0.7497, 0.8332], ["O", 0.6422, 0.8217, 0.5323], ["Nd", 0.4477, 0.0214, 0.2138], ["O", 0.8267, 0.6693, 0.8431], ["Nd", 0.7028, 0.7308, 0.9709], ["Nd", 0.7343, 0.2142, 0.2321], ["O", 0.008, 0.5778, 0.7498], ["Nd", 0.5019, 0.2544, 0.4203], ["N", 0.2737, 0.6406, 0.1667], ["Nd", 0.5293, 0.9699, 0.4791], ["O", 0.2316, 0.2907, 0.4487], ["O", 0.0766, 0.8332, 0.1522], ["O", 0.8226, 0.1812, 0.8271], ["Nd", 0.742, 0.6092, 0.6816], ["O", 0.1078, 0.1394, 0.3243], ["O", 0.5903, 0.9704, 0.086], ["Nd", 0.5503, 0.6761, 0.4425], ["O", 0.5979, 0.628, 0.2649], ["O", 0.8745, 0.7251, 0.5879], ["N", 0.6288, 0.0695, 0.3182], ["Nd", 0.2395, 0.0741, 0.4775], ["O", 0.5992, 0.5652, 0.8117], ["N", 0.7824, 0.426, 0.6917], ["Nd", 0.4539, 0.1308, 0.7071], ["O", 0.0398, 0.0389, 0.9088], ["O", 0.8288, 0.0512, 0.126], ["Nd", 0.8177, 0.8908, 0.5243], ["O", 0.5459, 0.0798, 0.8691], ["O", 0.8749, 0.9075, 0.3488], ["Nd", 0.4385, 0.734, 0.1862], ["O", 0.4185, 0.2946, 0.5936], ["O", 0.1508, 0.2845, 0.0805], ["Nd", 0.975, 0.5913, 0.9496], ["O", 0.6313, 0.5267, 0.5373]]}, "run_times": ["r²SCAN and HSE06 on the channel's crystal in our DFT code (4 atoms): 11 s on 16 vCPUs (Intel Xeon).", "melt, quench and vibrations of the glass with PET-MAD, 6 runs (97 atoms): 1,545 to 2,560 s each on 4 vCPUs (AMD EPYC).", "r²SCAN relaxation of the glass in our DFT code, 6 runs (97 atoms): 160 to 1,041 s each on 16 vCPUs (AMD EPYC, Intel Xeon).", "levels of the glass in our DFT code, once with HSE06 and twice with dielectric-dependent PBE0, 6 runs (97 atoms): 299 to 508 s each on 16 vCPUs (AMD EPYC).", "melt and quench of the insulator on the channel with PET-MAD, 10 runs (273 atoms): 1,044 to 17,045 s each on 16 vCPUs (AMD EPYC, Intel Xeon).", "r²SCAN relaxation of the stack in our DFT code, 10 runs (363 atoms): 685 to 1,256 s each on 16 vCPUs (AMD EPYC, Intel Xeon)."]}